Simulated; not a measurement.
{"material": "ZrSe₂ on Mo₀.₇₅W₀.₂₅Se₂", "family": "stacked monolayers of transition-metal dichalcogenides", "design": {"first": "Mo0.75W0.25Se2", "second": "ZrSe2"}, "what": "The band offsets of one monolayer on another. The barrier for an electron is the second sheet's conduction edge less the first's, and for a hole the first's valence edge less the second's. Where a sheet's two faces are of different elements, the one named last faces the other sheet. A polar sheet's free structure may be given either way up. No sheet's stability was tested. Structures are Cartesian, in Å.", "method": "Each free sheet is relaxed in r²SCAN+rVV10 within its structure type, after a rough relaxation in PBEsol. Its band edges against the vacuum are HSE06's, with r²SCAN's shift by spin–orbit coupling. A slightly strained common cell, relaxed in r²SCAN+rVV10, adds the dipole that joining makes. It stands for a twisted or incommensurate stack, on which the spacing and binding depend. The sheets' mixing of states and screening of each other are left out, as are excitons, and an alloy is one ordered cell. All is in VASP, without spin polarisation.", "check_against_measurements": {"summary": "Five measured barriers for electrons, all between dichalcogenides of Mo, W or Pt, were missed by 0.07 eV on average, and the difference between two that share a sheet by 0.13 eV, against 0.29 for predicting no change. Three are differences of excitons' energies that neglect their binding, so are probably too small (Baranowski 2017, Catanzaro 2023, Zhao 2024), one is converted from a valence offset (Li 2021, with Goryca 2019's gaps), and the only one from tunnelling spectra was missed by 0.26 eV (Zhang 2025). No polar sheet, no sheet of Zr, Hf or Pd, and no gap or binding energy was checked.", "properties": {"barrier for electrons": {"bar": "missed, with only five measured junctions and four independent changes, where it asks for six of each (their error in a change was 0.13 eV, against 0.29 for predicting none)", "least_change_taken_as_resolved": "0.3 eV"}}, "failed": {"barrier for holes": "an error in a change of 1.12 eV, against a bar of 0.35 and 1.07 for predicting no change, mostly through three doubtful measurements among nine"}}, "first": {"name": "Mo0.75W0.25Se2", "formula": "Mo3WSe8", "structure_type": "trigonal prisms, with the metals ordered in a 2×2 cell", "edges_against_the_facing_vacuum_eV": {"r2SCAN": {"valence": -5.492, "conduction": -3.923}, "HSE06": {"valence": -5.688, "conduction": -3.773}, "HSE06_with_spin_orbit_shift": {"valence": -5.556, "conduction": -3.78}}, "edges_in_this_cell's_zone": ["K", "K"], "gap_eV": 1.776, "least_direct_gap_eV": 1.776, "vacuum_rise_from_far_to_facing_side_eV": -0.0, "before_relaxing": {"symbols": ["Se", "Mo", "Se", "Se", "Mo", "Se", "Se", "Mo", "Se", "Se", "W", "Se"], "cell": [[6.7072, 0.0, 0.0], [-3.3536, 5.808606, 0.0], [0.0, 0.0, 17.349461]], "positions": [[-0.0, 1.936202, 7.0], [0.0, 0.0, 8.674731], [-0.0, 1.936202, 10.349461], [-1.6768, 4.840505, 7.0], [-1.6768, 2.904303, 8.674731], [-1.6768, 4.840505, 10.349461], [3.3536, 1.936202, 7.0], [3.3536, 0.0, 8.674731], [3.3536, 1.936202, 10.349461], [1.6768, 4.840505, 7.0], [1.6768, 2.904303, 8.674731], [1.6768, 4.840505, 10.349461]]}, "relaxed": {"symbols": ["Se", "Mo", "Se", "Se", "Mo", "Se", "Se", "Mo", "Se", "Se", "W", "Se"], "cell": [[6.615529, 0.0, 0.0], [-3.307764, 5.729216, 0.0], [0.0, 0.0, 17.323961]], "positions": [[0.001049, 1.910344, 7.00189], [-3.303195, 5.726578, 8.661981], [0.001049, 1.910344, 10.322072], [-1.653882, 4.774347, 7.0], [-1.653882, 2.869885, 8.661981], [-1.653882, 4.774347, 10.323961], [3.306716, 1.910344, 7.00189], [-0.00457, 5.726578, 8.661981], [3.306716, 1.910344, 10.322072], [1.653882, 4.773136, 7.00189], [1.653882, 2.864608, 8.661981], [1.653882, 4.773136, 10.322072]]}}, "second": {"name": "ZrSe2", "formula": "ZrSe2", "structure_type": "octahedra, like CdI₂", "edges_against_the_facing_vacuum_eV": {"r2SCAN": {"valence": -5.984, "conduction": -5.126}, "HSE06": {"valence": -6.212, "conduction": -4.981}, "HSE06_with_spin_orbit_shift": {"valence": -6.053, "conduction": -4.978}}, "edges_in_this_cell's_zone": ["Γ", "M"], "gap_eV": 1.075, "least_direct_gap_eV": 1.757, "vacuum_rise_from_far_to_facing_side_eV": -0.0, "before_relaxing": {"symbols": ["Se", "Zr", "Se"], "cell": [[3.8896, 0.0, 0.0], [-1.9448, 3.368492, 0.0], [0.0, 0.0, 17.069465]], "positions": [[0.0, 2.245662, 7.0], [0.0, 0.0, 8.534733], [1.9448, 1.122831, 10.069465]]}, "relaxed": {"symbols": ["Se", "Zr", "Se"], "cell": [[3.796468, 0.0, 0.0], [-1.898234, 3.287837, 0.0], [0.0, 0.0, 17.132523]], "positions": [[-0.0, 2.191892, 7.0], [-0.0, 0.0, 8.566262], [1.898234, 1.095946, 10.132523]]}}, "alignment": "type II, with electrons in ZrSe₂ and holes in Mo₀.₇₅W₀.₂₅Se₂, 0.64 eV apart", "barriers_from_first_into_second_eV": {"electron": -1.131, "hole": 0.43}, "stack": {"principal_strains": [[0.0174, 0.0174], [-0.0166, -0.0166]], "spacing_A": 3.456, "rigid_binding_meV_per_A2": 15.77, "rise_of_second_sheet_by_the_dipole_eV": 0.066, "before_relaxing": {"symbols": ["Se", "Mo", "Se", "Se", "Mo", "Se", "Se", "Mo", "Se", "Se", "W", "Se", "Se", "Mo", "Se", "Se", "Mo", "Se", "Se", "Mo", "Se", "Se", "W", "Se", "Se", "Mo", "Se", "Se", "Mo", "Se", "Se", "Mo", "Se", "Se", "W", "Se", "Se", "Mo", "Se", "Se", "Mo", "Se", "Se", "Mo", "Se", "Se", "W", "Se", "Se", "Zr", "Se", "Se", "Zr", "Se", "Se", "Zr", "Se", "Se", "Zr", "Se", "Se", "Zr", "Se", "Se", "Zr", "Se", "Se", "Zr", "Se", "Se", "Zr", "Se", "Se", "Zr", "Se", "Se", "Zr", "Se", "Se", "Zr", "Se", "Se", "Zr", "Se", "Se", "Zr", "Se"], "cell": [[13.461651, 0.0, 0.0], [-6.730826, 11.65813, 0.0], [0.0, 0.0, 23.732484]], "positions": [[0.001067, 1.943638, 7.00189], [-3.360764, 5.826381, 8.661981], [0.001067, 1.943638, 10.322072], [-1.682707, 4.857555, 7.0], [-1.682706, 2.919902, 8.661981], [-1.682707, 4.857555, 10.323961], [3.364346, 1.943638, 7.00189], [-0.00465, 5.826381, 8.661981], [3.364346, 1.943638, 10.322072], [1.682706, 4.856323, 7.00189], [1.682706, 2.914533, 8.661981], [1.682706, 4.856323, 10.322072], [-3.364346, 7.772703, 7.00189], [-6.726177, 11.655446, 8.661981], [-3.364346, 7.772703, 10.322072], [-5.048119, 10.68662, 7.0], [-5.048119, 8.748967, 8.661981], [-5.048119, 10.68662, 10.323961], [-0.001067, 7.772703, 7.00189], [-3.370063, 11.655446, 8.661981], [-0.001067, 7.772703, 10.322072], [-1.682707, 10.685388, 7.00189], [-1.682707, 8.743598, 8.661981], [-1.682707, 10.685388, 10.322072], [6.731893, 1.943638, 7.00189], [3.370061, 5.826381, 8.661981], [6.731893, 1.943638, 10.322072], [5.048119, 4.857555, 7.0], [5.048119, 2.919902, 8.661981], [5.048119, 4.857555, 10.323961], [10.095171, 1.943638, 7.00189], [6.726175, 5.826381, 8.661981], [10.095171, 1.943638, 10.322072], [8.413531, 4.856323, 7.00189], [8.413531, 2.914533, 8.661981], [8.413531, 4.856323, 10.322072], [3.36648, 7.772703, 7.00189], [0.004648, 11.655446, 8.661981], [3.36648, 7.772703, 10.322072], [1.682706, 10.68662, 7.0], [1.682706, 8.748967, 8.661981], [1.682706, 10.68662, 10.323961], [6.729758, 7.772703, 7.00189], [3.360762, 11.655446, 8.661981], [6.729758, 7.772703, 10.322072], [5.048118, 10.685388, 7.00189], [5.048118, 8.743598, 8.661981], [5.048118, 10.685388, 10.322072], [7.558581, 6.148528, 16.732484], [8.076337, 8.241013, 15.166222], [6.005314, 7.64316, 13.599961], [8.594093, 2.561411, 16.732484], [9.111849, 4.653896, 15.166222], [7.040825, 4.056043, 13.599961], [2.898779, 10.632424, 16.732484], [10.14736, 1.066779, 15.166222], [8.076337, 0.468926, 13.599961], [3.93429, 7.045307, 16.732484], [4.452046, 9.137793, 15.166222], [2.381023, 8.539939, 13.599961], [4.969802, 3.45819, 16.732484], [5.487558, 5.550676, 15.166222], [3.416535, 4.952822, 13.599961], [-0.725512, 11.529203, 16.732484], [6.52307, 1.963559, 15.166222], [4.452046, 1.365705, 13.599961], [0.31, 7.942086, 16.732484], [0.827756, 10.034572, 15.166222], [-1.243268, 9.436719, 13.599961], [1.345511, 4.354969, 16.732484], [1.863267, 6.447455, 15.166222], [-0.207756, 5.849602, 13.599961], [2.381023, 0.767852, 16.732484], [2.898779, 2.860338, 15.166222], [0.827756, 2.262485, 13.599961], [-3.314291, 8.838866, 16.732484], [-2.796535, 10.931351, 15.166222], [-4.867558, 10.333498, 13.599961], [-2.278779, 5.251748, 16.732484], [-1.761023, 7.344234, 15.166222], [9.629604, 6.746381, 13.599961], [12.218383, 1.664631, 16.732484], [-0.725512, 3.757117, 15.166222], [10.665116, 3.159264, 13.599961], [6.523069, 9.735645, 16.732484], [0.31, 0.17, 15.166222], [4.969802, 11.230277, 13.599961]]}, "relaxed": {"symbols": ["Se", "Mo", "Se", "Se", "Mo", "Se", "Se", "Mo", "Se", "Se", "W", "Se", "Se", "Mo", "Se", "Se", "Mo", "Se", "Se", "Mo", "Se", "Se", "W", "Se", "Se", "Mo", "Se", "Se", "Mo", "Se", "Se", "Mo", "Se", "Se", "W", "Se", "Se", "Mo", "Se", "Se", "Mo", "Se", "Se", "Mo", "Se", "Se", "W", "Se", "Se", "Zr", "Se", "Se", "Zr", "Se", "Se", "Zr", "Se", "Se", "Zr", "Se", "Se", "Zr", "Se", "Se", "Zr", "Se", "Se", "Zr", "Se", "Se", "Zr", "Se", "Se", "Zr", "Se", "Se", "Zr", "Se", "Se", "Zr", "Se", "Se", "Zr", "Se", "Se", "Zr", "Se"], "cell": [[13.461651, 0.0, 0.0], [-6.730826, 11.65813, 0.0], [0.0, 0.0, 23.929481]], "positions": [[0.001704, 1.945078, 7.004234], [-3.359391, 5.82689, 8.647544], [-0.00329, 1.943318, 10.281735], [-1.682926, 4.857996, 7.003609], [-1.685458, 2.921441, 8.645689], [-1.683555, 4.857947, 10.294026], [3.36319, 1.945149, 7.004824], [-0.006234, 5.826174, 8.648253], [3.358408, 1.946564, 10.284982], [1.68248, 4.854979, 7.006492], [1.680404, 2.915316, 8.645509], [1.679823, 4.853775, 10.291447], [-3.361804, 7.773451, 7.005113], [-6.726669, 11.655247, 8.641261], [-3.360677, 7.778993, 10.285534], [-5.047744, 10.687181, 7.0], [-5.046438, 8.750858, 8.641616], [-5.049088, 10.689453, 10.278172], [-0.001849, 7.773195, 7.006265], [-3.37046, 11.657138, 8.643481], [-0.001497, 7.774372, 10.291192], [-1.681808, 10.684291, 7.005485], [-1.680762, 8.745309, 8.646681], [-1.683869, 10.687204, 10.287186], [6.733399, 1.944447, 7.006511], [3.371198, 5.823839, 8.647905], [6.732388, 1.944997, 10.291197], [5.048169, 4.857138, 7.003217], [5.048, 2.921076, 8.647312], [5.050049, 4.857226, 10.292503], [10.09309, 1.944467, 7.00525], [6.726508, 5.824744, 8.645584], [10.092068, 1.94085, 10.286143], [8.41403, 4.854413, 7.006108], [8.413132, 2.91446, 8.648218], [8.415442, 4.856208, 10.289398], [3.367618, 7.772294, 7.00539], [0.006301, 11.655546, 8.648181], [3.371445, 7.770325, 10.286884], [1.682258, 10.686228, 7.003049], [1.683554, 8.748624, 8.647091], [1.684386, 10.682887, 10.291652], [6.729203, 7.772522, 7.002912], [3.358681, 11.653756, 8.644366], [6.733469, 7.774339, 10.278605], [5.04759, 10.683366, 7.003094], [5.048869, 8.74106, 8.642196], [5.048417, 10.679521, 10.277171], [7.558885, 6.147649, 16.929381], [8.075682, 8.240333, 15.335638], [5.999199, 7.643097, 13.747677], [8.594029, 2.561596, 16.928713], [9.112501, 4.654451, 15.335418], [7.03907, 4.054939, 13.738786], [2.897682, 10.63226, 16.929481], [10.146981, 1.067664, 15.335336], [8.075942, 0.471091, 13.739118], [3.93293, 7.045429, 16.92859], [4.450623, 9.137239, 15.335089], [2.377761, 8.541237, 13.740441], [4.969939, 3.458537, 16.928741], [5.487508, 5.550168, 15.335678], [3.417142, 4.954541, 13.738504], [-0.725203, 11.528386, 16.928882], [6.523661, 1.962698, 15.335783], [4.454689, 1.363236, 13.741895], [0.309599, 7.941484, 16.927689], [0.829061, 10.03535, 15.335543], [-1.242687, 9.434554, 13.740181], [1.34587, 4.356481, 16.928841], [1.862773, 6.446788, 15.333271], [-0.207766, 5.849215, 13.736391], [2.381704, 0.768557, 16.929339], [2.899994, 2.860717, 15.335649], [0.832703, 2.265405, 13.745316], [-3.313975, 8.837621, 16.929094], [-2.796257, 10.930845, 15.335809], [-4.864748, 10.329614, 13.751419], [-2.277895, 5.251379, 16.928293], [-1.761513, 7.344962, 15.33264], [-3.833838, 6.741128, 13.742091], [12.218614, 1.665457, 16.927945], [-0.72519, 3.757787, 15.33436], [10.666058, 3.161498, 13.740476], [6.522425, 9.735745, 16.92846], [0.311071, 0.170698, 15.332841], [4.968787, 11.234556, 13.750463]]}}, "run_times": ["r²SCAN+rVV10 relaxation of a free sheet in VASP, on 5×5 k-points (12 atoms): 1,054 s on 16 vCPUs (AMD EPYC).", "r²SCAN and HSE06 bands of a free sheet in VASP, on 6×6 k-points (12 atoms): 244 s on 60 vCPUs (AMD EPYC).", "r²SCAN bands of a free sheet with spin–orbit coupling in VASP, on 6×6 k-points (12 atoms): 216 s on 60 vCPUs (AMD EPYC).", "r²SCAN+rVV10 relaxation of a free sheet in VASP, on 8×8 k-points (3 atoms): 303 s on 16 vCPUs (Intel Xeon).", "r²SCAN and HSE06 bands of a free sheet in VASP, on 12×12 k-points (3 atoms): 206 s on 16 vCPUs (AMD EPYC).", "r²SCAN bands of a free sheet with spin–orbit coupling in VASP, on 24×24 k-points (3 atoms): 168 s on 16 vCPUs (AMD EPYC).", "r²SCAN+rVV10 search for the stack's spacing in VASP, on 2×2 k-points (87 atoms): 1,535 s on 60 vCPUs (Intel Xeon).", "r²SCAN+rVV10 relaxation of the stack in VASP, on 2×2 k-points (87 atoms): 1,486 s on 60 vCPUs (Intel Xeon).", "r²SCAN+rVV10 energy and dipole of the stack in VASP, on 2×2 k-points (87 atoms): 585 s on 60 vCPUs (Intel Xeon).", "r²SCAN+rVV10 energy and dipole of the stack's lower sheet in VASP, on 2×2 k-points (48 atoms): 2,748 s on 60 vCPUs (AMD EPYC).", "r²SCAN+rVV10 energy and dipole of the stack's upper sheet in VASP, on 2×2 k-points (39 atoms): 326 s on 60 vCPUs (Intel Xeon)."]}